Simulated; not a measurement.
{"series": "Core levels after adsorption of the compounds M(NMe2)4 on Ir(111), with a quarter layer of O in fcc hollows (2×2)", "what_changes": "the central atom M", "about": "These values are gathered from the members' own records, and the series may have further members that aren't given here. A pair of members is compared in the methods that have both. The methods disagree on it if two put it in opposite orders, each by more than any stated margin, and it's otherwise too close to tell if one is within that margin. Signs are counted likewise. A percentage is null where the mean size is within the margin. Agreement between methods doesn't show that they're right.", "quantities": [{"quantity": "shift of the named atom's line from the free molecule's, in eV", "methods_and_checks": ["Plane-wave PAW DFT in VASP 6.6.1, as the difference of total energies with and without a core hole, corrected on a surface for the hole's periodic images. Each functional takes the same structure, which r²SCAN+rVV10 in our DFT code relaxed, mostly from a learned potential's proposal. Each element's binding energies are tied to one measured line, so the functionals' agreement on their size shows little, and it's their changes between members that test them. The runs have a frozen core, and on our test molecules r²SCAN's 2p shifts of Al, Si, P and S were on average 6 to 7% larger than all-electron PySCF's, by up to 0.6 eV, and some metals' were off by as large a share or more. A small shift whose initial- and final-state parts nearly cancel can be off by a larger one. A member with unlike atoms of an element gives the sort that its note names. Unless the quantity names an element, that atom can be of another element from one member to the next, as the one that binds comes first. Outside metals each face has its own zero, its vacuum level, so a change of binding energy between faces includes that of their potentials, and spectra wouldn't show it as it stands. Members can differ in their site and coverage, and their own records have the known errors."], "members": [{"member": "Ti(NMe2)4", "note": "2p3/2 of Ti in Ti(NMe2)4, bonded to 4 N, and to O of the surface; counted from free Ti(NMe2)4's Ti bonded to 4 N; its own record has a doubt; its sort is unchecked against measurements. The runs have no spin, and for such a Ti cases with and without spin compare poorly.", "RPBE": 0.26, "PBEsol": 0.52}, {"member": "Zr(NMe2)4", "note": "3d5/2 of Zr in Zr(NMe2)4, bonded to 4 N, and to O and Ir of the surface; counted from free Zr(NMe2)4's Zr bonded to 4 N; its sort is unchecked against measurements", "r²SCAN": 0.63, "RPBE": 0.48, "PBEsol": 0.7}, {"member": "Sn(NMe2)4", "note": "3d5/2 of Sn in Sn(NMe2)4, bonded to 4 N, and to O and Ir of the surface; counted from free Sn(NMe2)4's Sn bonded to 4 N; its own record has a doubt; its sort is unchecked against measurements", "r²SCAN": -0.44, "RPBE": -0.57, "PBEsol": -0.37}, {"member": "Hf(NMe2)4", "note": "4f7/2 of Hf in Hf(NMe2)4, bonded to 4 N, and to O and Ir of the surface; counted from free Hf(NMe2)4's Hf bonded to 4 N; its sort is unchecked against measurements", "r²SCAN": 0.74, "RPBE": 0.61, "PBEsol": 0.81}]}, {"quantity": "N 1s binding energy from the Fermi level, in eV", "methods_and_checks": ["Plane-wave PAW DFT in VASP 6.6.1, as the difference of total energies with and without a core hole, corrected on a surface for the hole's periodic images. Each functional takes the same structure, which r²SCAN+rVV10 in our DFT code relaxed, mostly from a learned potential's proposal. Each element's binding energies are tied to one measured line, so the functionals' agreement on their size shows little, and it's their changes between members that test them. The runs have a frozen core, and on our test molecules r²SCAN's 2p shifts of Al, Si, P and S were on average 6 to 7% larger than all-electron PySCF's, by up to 0.6 eV, and some metals' were off by as large a share or more. A small shift whose initial- and final-state parts nearly cancel can be off by a larger one. A member with unlike atoms of an element gives the sort that its note names. Unless the quantity names an element, that atom can be of another element from one member to the next, as the one that binds comes first. Outside metals each face has its own zero, its vacuum level, so a change of binding energy between faces includes that of their potentials, and spectra wouldn't show it as it stands. Members can differ in their site and coverage, and their own records have the known errors."], "members": [{"member": "Ti(NMe2)4", "note": "1s of N in Ti(NMe2)4, bonded to 2 C and Ti, and to Ir of the surface; its own record has a doubt; its sort is unchecked against measurements", "r²SCAN": 397.68, "RPBE": 397.78, "PBEsol": 397.94}, {"member": "Zr(NMe2)4", "note": "1s of N in Zr(NMe2)4, bonded to 2 C and Zr, and to Ir of the surface; its sort is unchecked against measurements", "r²SCAN": 397.7, "RPBE": 397.82, "PBEsol": 397.98}, {"member": "Sn(NMe2)4", "note": "1s of N in Sn(NMe2)4, bonded to 2 C and Sn, and to Ir of the surface; its own record has a doubt; its sort is unchecked against measurements", "r²SCAN": 397.54, "RPBE": 397.65, "PBEsol": 397.84}, {"member": "Hf(NMe2)4", "note": "1s of N in Hf(NMe2)4, bonded to 2 C and Hf, and to Ir of the surface; its sort is unchecked against measurements", "r²SCAN": 397.75, "RPBE": 397.87, "PBEsol": 398.04}], "agreement": {"margin": 0.1, "all methods": {"on_each_member's_sign": {"agree": 4, "disagree": 0}, "on_each_pair's_order": {"agree": 2, "disagree": 0, "too_close_to_tell": 4}}, "RPBE against r²SCAN": {"on_each_member's_sign": {"agree": 4, "disagree": 0}, "on_each_pair's_order": {"agree": 3, "disagree": 0, "too_close_to_tell": 3}, "mean_difference": 0.112, "mean_absolute_difference_as_percent_of_the_mean_size": 0.0, "mean_absolute_difference_in_changes_between_members_as_percent_of_their_mean_size": 10.8}, "PBEsol against r²SCAN": {"on_each_member's_sign": {"agree": 4, "disagree": 0}, "on_each_pair's_order": {"agree": 2, "disagree": 0, "too_close_to_tell": 4}, "mean_difference": 0.282, "mean_absolute_difference_as_percent_of_the_mean_size": 0.1, "mean_absolute_difference_in_changes_between_members_as_percent_of_their_mean_size": 20.0}}}, {"quantity": "C 1s binding energy from the Fermi level, in eV", "methods_and_checks": ["Plane-wave PAW DFT in VASP 6.6.1, as the difference of total energies with and without a core hole, corrected on a surface for the hole's periodic images. Each functional takes the same structure, which r²SCAN+rVV10 in our DFT code relaxed, mostly from a learned potential's proposal. Each element's binding energies are tied to one measured line, so the functionals' agreement on their size shows little, and it's their changes between members that test them. The runs have a frozen core, and on our test molecules r²SCAN's 2p shifts of Al, Si, P and S were on average 6 to 7% larger than all-electron PySCF's, by up to 0.6 eV, and some metals' were off by as large a share or more. A small shift whose initial- and final-state parts nearly cancel can be off by a larger one. A member with unlike atoms of an element gives the sort that its note names. Unless the quantity names an element, that atom can be of another element from one member to the next, as the one that binds comes first. Outside metals each face has its own zero, its vacuum level, so a change of binding energy between faces includes that of their potentials, and spectra wouldn't show it as it stands. Members can differ in their site and coverage, and their own records have the known errors."], "members": [{"member": "Ti(NMe2)4", "note": "1s of C in Ti(NMe2)4, bonded to 3 H and N; its own record has a doubt; its sort is unchecked against measurements", "r²SCAN": 284.52, "RPBE": 284.59, "PBEsol": 284.54}, {"member": "Zr(NMe2)4", "note": "1s of C in Zr(NMe2)4, bonded to 3 H and N; its sort is unchecked against measurements", "r²SCAN": 284.37, "RPBE": 284.45, "PBEsol": 284.41}, {"member": "Sn(NMe2)4", "note": "1s of C in Sn(NMe2)4, bonded to 3 H and N; its own record has a doubt; its sort is unchecked against measurements", "r²SCAN": 284.24, "RPBE": 284.32, "PBEsol": 284.32}, {"member": "Hf(NMe2)4", "note": "1s of C in Hf(NMe2)4, bonded to 3 H and N; its sort is unchecked against measurements", "r²SCAN": 284.37, "RPBE": 284.45, "PBEsol": 284.41}], "agreement": {"margin": 0.1, "all methods": {"on_each_member's_sign": {"agree": 4, "disagree": 0}, "on_each_pair's_order": {"agree": 3, "disagree": 0, "too_close_to_tell": 3}}, "RPBE against r²SCAN": {"on_each_member's_sign": {"agree": 4, "disagree": 0}, "on_each_pair's_order": {"agree": 5, "disagree": 0, "too_close_to_tell": 1}, "mean_difference": 0.0775, "mean_absolute_difference_as_percent_of_the_mean_size": 0.0, "mean_absolute_difference_in_changes_between_members_as_percent_of_their_mean_size": 3.6}, "PBEsol against r²SCAN": {"on_each_member's_sign": {"agree": 4, "disagree": 0}, "on_each_pair's_order": {"agree": 3, "disagree": 0, "too_close_to_tell": 3}, "mean_difference": 0.045, "mean_absolute_difference_as_percent_of_the_mean_size": 0.0, "mean_absolute_difference_in_changes_between_members_as_percent_of_their_mean_size": 21.4}}}, {"quantity": "shift from the substrate's own line, of a surface atom that the species has changed, in eV", "methods_and_checks": ["Plane-wave PAW DFT in VASP 6.6.1, as the difference of total energies with and without a core hole, corrected on a surface for the hole's periodic images. Each functional takes the same structure, which r²SCAN+rVV10 in our DFT code relaxed, mostly from a learned potential's proposal. Each element's binding energies are tied to one measured line, so the functionals' agreement on their size shows little, and it's their changes between members that test them. The runs have a frozen core, and on our test molecules r²SCAN's 2p shifts of Al, Si, P and S were on average 6 to 7% larger than all-electron PySCF's, by up to 0.6 eV, and some metals' were off by as large a share or more. A small shift whose initial- and final-state parts nearly cancel can be off by a larger one. A member with unlike atoms of an element gives the sort that its note names. Unless the quantity names an element, that atom can be of another element from one member to the next, as the one that binds comes first. Outside metals each face has its own zero, its vacuum level, so a change of binding energy between faces includes that of their potentials, and spectra wouldn't show it as it stands. Members can differ in their site and coverage, and their own records have the known errors."], "members": [{"member": "Ti(NMe2)4", "note": "4f7/2 of surface Ir bonded to 9 Ir, and to N of the species; its own record has a doubt; its sort is unchecked against measurements", "r²SCAN": -0.36, "RPBE": -0.35, "PBEsol": -0.34}, {"member": "Zr(NMe2)4", "note": "4f7/2 of surface Ir bonded to 9 Ir, and to N of the species; its sort is unchecked against measurements", "r²SCAN": -0.35, "RPBE": -0.35, "PBEsol": -0.33}, {"member": "Sn(NMe2)4", "note": "4f7/2 of surface Ir bonded to 9 Ir, and to N of the species; its own record has a doubt; its sort is unchecked against measurements", "r²SCAN": -0.36, "RPBE": -0.35, "PBEsol": -0.34}, {"member": "Hf(NMe2)4", "note": "4f7/2 of surface Ir bonded to 9 Ir, and to N of the species; its sort is unchecked against measurements", "r²SCAN": -0.35, "RPBE": -0.35, "PBEsol": -0.33}], "agreement": {"margin": 0.1, "all methods": {"on_each_member's_sign": {"agree": 4, "disagree": 0}, "on_each_pair's_order": {"agree": 0, "disagree": 0, "too_close_to_tell": 6}}, "RPBE against r²SCAN": {"on_each_member's_sign": {"agree": 4, "disagree": 0}, "on_each_pair's_order": {"agree": 0, "disagree": 0, "too_close_to_tell": 6}, "mean_difference": 0.005, "mean_absolute_difference_as_percent_of_the_mean_size": 1.4, "mean_absolute_difference_in_changes_between_members_as_percent_of_their_mean_size": null}, "PBEsol against r²SCAN": {"on_each_member's_sign": {"agree": 4, "disagree": 0}, "on_each_pair's_order": {"agree": 0, "disagree": 0, "too_close_to_tell": 6}, "mean_difference": 0.02, "mean_absolute_difference_as_percent_of_the_mean_size": 5.6, "mean_absolute_difference_in_changes_between_members_as_percent_of_their_mean_size": null}}}]}